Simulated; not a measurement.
{"property": "XPS core-level shifts at a defect", "host": "α-Al₂O₃", "formula": "Al2O3", "space_group": "R-3c", "defect": "Ca on a site of Al next to Si on a site of Al", "symbol": "Ca_Al–Si_Al(-2)", "charge": -2, "series": ["Core-level shifts of Ca in α-Al₂O₃", "Core-level shifts of Si in α-Al₂O₃", "Core-level shifts of the host's atoms around a guest on a site of Al next to Si on a site of Al in α-Al₂O₃"], "method": "Every value is calculated by DFT, and not measured, in the plane-wave PAW program VASP 6.6.1. The cell has 190 sites, on a lattice from r²SCAN in our DFT code, with one mean-value k-point, a cutoff of 410 eV and the PAW files Al_GW, Ca_sv, O and Si_GW. The start is the lowest state of this charge in an earlier search of many sites, shapes and spins, in r²SCAN and HSE06. Its relaxation is in the meta-GGA r²SCAN, as a closed shell. That state's bonds, charges and core levels are used to choose at most three atoms, within 5.5 Å of the defect. On that structure, r²SCAN, the screened hybrid HSE06 and the GGA PBEsol give each one's binding energy as the difference of two total energies (ΔSCF), without and with a whole core hole. Its electron leaves the cell, the valence electrons relax, and the atoms and the other core electrons are held. The hole has no spin, and there is no spin–orbit coupling. Such an energy holds a constant of the PAW file, so only its shift is given, from a reference in the same supercell. Our own code aligns each cell with the perfect one by its far atoms' core levels, and takes out the potential of a charged defect's images, as Kumagai and Oba's point charges (Phys. Rev. B 89, 195205) in the crystal's calculated static permittivity. Bader charges are from critic2, with the smooth valence density summed in the whole density's basins, so they can differ from all-electron ones. The warm-ups start from neutral atoms' density, which in a charged cell draws a harmless warning from VASP's mixer (BRMIX).", "definitions": "A positive shift is to a higher binding energy. It's that between two peaks of one sample, with one Fermi level, in the limit of few defects. A defect that moves the Fermi level also moves all the peaks together, which isn't counted. A charged defect's own potential is counted, with no screening by free carriers or by a nearby defect of the other sign. The initial-state part is from the Kohn–Sham core level in the ground state, and the screening part is the rest, which is negative where the electrons screen the hole better than at the reference. The final state is the one that an SCF with a closed shell reached, and there are no satellites, widths or intensities. Few atoms lie beside a dilute defect, so a shift doesn't show that its peak could be seen. A small v is a vacancy.", "lab_check": "This method missed its lab check, whose mark was a mean miss of 25%. On 36 shifts of a host's atom with one or two known bonds changed, r²SCAN's mean miss was 0.63 eV, or 56% of the measured shifts' mean size (59% in HSE06 and 52% in PBEsol). Of the 34 that were measured at 0.3 eV or more, it gave 33 the right sign and 1 almost no shift, but it gave the smaller shift of Si–H in silicon the wrong sign. All are lines of O, C, Si, Ge or As, so no metal's line was checked, and none was measured at a lone defect in a bulk crystal. They are of the same bond at a surface, at an interface or in a film, where its strain, screening and charge differ. Our shift was too large in 13 of the 14 where our defect was charged (mostly O–H), and too small in 15 of the 22 where it was neutral. On 6 shifts between two forms of a guest, mostly in heavily doped or implanted samples, r²SCAN's mean miss was 2.55 eV (89%), with every sign right. Most of that miss is from two shifts in SiO₂ between forms of opposite charge, which it made about 2.5 times too large.", "known_error": "In our tests in r²SCAN, a cell about twice as large moved 35 shifts at 16 charged defects by a mean 0.02 eV (1.5% of their mean size) and at most 0.08, and 12 shifts at 6 neutral ones by a mean 0.04 eV (6%) and at most 0.15, at a deep defect in silicon. A cutoff of 600 eV with harder PAW files for the light elements moved 20 shifts by a mean 0.01 eV (0.7%). Like atoms' core levels in the perfect cells differ by up to 0.04 eV, and mostly by under 0.01, so a shift of under 0.1 eV means little. Searching 61 defects again, with three times the random moves, found a lower state at 7 of their 183 stable charges (4%).", "notes": ["In our tests on a few gas molecules, the frozen core of this PAW file for Si made Si 2p shifts about 10% larger than all-electron ΔSCF's in PySCF with bonds to F or Cl, and about 20% with bonds to O."], "lines": [{"line": "Ca 2p", "atom": "Ca1", "which": "the defect's own Ca", "neighbours_in_r²SCAN": "6 O at 2.06 to 2.34 Å", "Bader_charge_in_r²SCAN_e": 1.49, "against": "the line of Ca_Al(-1) in the same crystal", "shift_eV": {"r²SCAN": -0.14, "HSE06": -0.1, "PBEsol": -0.18}, "agreement_between_methods": "The three methods don't settle the sign, as at least one is within 0.1 eV of zero. They span 0.08 eV, or 57% of their mean size.", "parts_in_r²SCAN_eV": {"initial_state": 0.02, "screening": -0.16}, "alignment_and_images_included_in_r²SCAN_eV": -0.26, "reference_sites_in_r²SCAN": [{"neighbours": "6 O at 2.08 to 2.29 Å", "Bader_charge_e": 1.49}]}, {"line": "Si 2p", "atom": "Si2", "which": "the defect's own Si", "neighbours_in_r²SCAN": "3 O at 1.67 to 1.74 Å", "Bader_charge_in_r²SCAN_e": 1.75, "against": "the line of Si_Al(+1) in the same crystal", "shift_eV": {"r²SCAN": -3.9, "HSE06": -3.81, "PBEsol": -3.6}, "agreement_between_methods": "The three methods agree on the sign. They span 0.30 eV, or 8% of their mean size.", "parts_in_r²SCAN_eV": {"initial_state": -3.83, "screening": -0.07}, "alignment_and_images_included_in_r²SCAN_eV": -0.95, "reference_sites_in_r²SCAN": [{"neighbours": "6 O at 1.76 to 1.87 Å", "Bader_charge_e": 3.21}]}, {"line": "O 1s", "atom": "O3", "which": "the O whose bonds the defect changes most, or one of several such, which is on or near a site of its own, 1.7 Å from the nearest part of the defect", "neighbours_in_r²SCAN": "1 Si at 1.67 Å, 2 Al at 1.83 to 2.02 Å and 1 Ca at 2.13 Å", "Bader_charge_in_r²SCAN_e": -1.65, "against": "the line of O in the perfect crystal", "shift_eV": {"r²SCAN": -0.68, "HSE06": -0.65, "PBEsol": -0.68}, "agreement_between_methods": "The three methods agree on the sign. They span 0.03 eV, or 4% of their mean size.", "parts_in_r²SCAN_eV": {"initial_state": -0.53, "screening": -0.15}, "alignment_and_images_included_in_r²SCAN_eV": -0.6, "reference_sites_in_r²SCAN": [{"neighbours": "4 Al at 1.86 to 1.97 Å", "Bader_charge_e": -1.67}]}], "structure_in_r²SCAN": {"shape": "One Ca lies on a 6-fold site of Al, with 6 O at 2.06 to 2.34 Å. One Si lies between the sites, with 3 O at 1.67 to 1.74 Å. A 6-fold site of Al is empty, 3.14 Å from the Ca and 1.33 Å from the Si. Those two atoms are 2.82 Å apart.", "largest_force_eV_per_Å": 0.03, "triplet_above_the_closed_shell_at_this_structure_and_k_point_eV": 3.54, "nearest_and_most_shifted_atoms": {"columns": "atom, x, y and z (Å from the defect's middle), Bader charge (e), and initial-state shift (eV; Al 2p, Ca 2p, O 1s and Si 2p) from its own site in the perfect crystal, or for one of the defect's own atoms from its reference", "rows": ["Ca1 -1.624 0.921 0.530 +1.49 +0.02", "Si2 0.834 -0.460 0.402 +1.75 -3.83", "O3 0.382 1.033 -0.187 -1.65 -0.53", "O4 2.479 -0.566 -0.050 -1.69 +0.32", "O5 -0.075 -1.856 -0.091 -1.69 +0.14", "O6 -2.681 2.563 -0.139 -1.62 -1.35", "O7 -2.434 -0.870 -0.151 -1.62 -1.34", "O8 -0.762 -0.456 -2.338 -1.65 -1.68", "O9 1.564 -1.787 -2.363 -1.65 -1.72", "O10 1.591 0.893 -2.421 -1.64 -1.91", "O11 -0.764 2.221 2.166 -1.64 -1.13", "O12 -3.174 0.990 2.190 -1.64 -1.25", "O13 -1.102 -0.521 2.298 -1.65 -1.66", "Al14 0.722 -0.466 2.760 +2.47 -0.77", "Al15 0.793 -0.452 -3.397 +2.52 -1.27", "O16 1.634 -2.125 2.146 -1.68 -0.76"]}, "references": {"Ca_Al(-1)": "One Ca lies on a 6-fold site of Al, with 6 O at 2.08 to 2.29 Å.", "Si_Al(+1)": "One Si lies on a 6-fold site of Al, with 6 O at 1.76 to 1.87 Å."}, "primitive_cell_Å": ["-4.7596 0.0000 0.0000", "2.3798 -4.1219 0.0000", "-2.3798 1.3740 4.3321"], "supercell_matrix": [[-2, -3, -1], [0, 2, -1], [3, 0, -1]], "nearest_image_Å": 12.7}, "run_times": ["r²SCAN relaxation in VASP, with core levels and a triplet's single point, 3 runs (190 atoms): 410 to 1,067 s each on 16 vCPUs (AMD EPYC, Intel Xeon).", "r²SCAN relaxation of the perfect cell in VASP, with core levels and Bader charges (190 atoms): 284 s on 16 vCPUs (AMD EPYC).", "r²SCAN single point in VASP, and its Bader charges in critic2, 4 runs (190 atoms): 166 to 268 s each on 16 vCPUs (AMD EPYC, Intel Xeon).", "r²SCAN single points without a core hole and with each, in VASP, from a semilocal warm-up, 4 runs (190 atoms): 301 to 670 s each on 16 vCPUs (AMD EPYC).", "HSE06 single point without a core hole, in VASP, from a semilocal warm-up, 4 runs (190 atoms): 970 to 1,448 s each on 16 vCPUs (AMD EPYC).", "HSE06 single point with a core hole, in VASP, from a semilocal warm-up, 6 runs (190 atoms): 895 to 1,090 s each on 16 vCPUs (AMD EPYC, Intel Xeon).", "PBEsol single points without a core hole and with each, in VASP, from a semilocal warm-up, 4 runs (190 atoms): 247 to 425 s each on 16 vCPUs (AMD EPYC).", "PBEsol single point without a core hole, in VASP, from a semilocal warm-up (190 atoms): 63 s on 16 vCPUs (Intel Xeon)."]}